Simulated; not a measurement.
{"formula": "ScHf5Fe6", "space_group": "Immm", "property": "orbital make-up of the electronic states", "method": {"name": "r²SCAN, with Löwdin's projections of the states", "program": "our DFT code", "known_error": "In our tests on 61 crystals, our DFT code and VASP agreed within 0.05 eV on a centre and 1 point on a share nine times in ten, but another choice of orbitals often changes a share by 10 to 60% of itself, and typically moves a centre by 0.1 eV, or by 0.3 for an early metal's d and 0.7 for a metal's p."}, "notes": ["Our DFT code projects the states on free atoms' orbitals, made orthogonal by Löwdin's method, and our own script averages over energy, so counts and shares are approximate.", "A shell's centre is the mean energy of the middle 80% of its filled states, over all its element's atoms, and its marks are the means around their 10% and 90% points. Its count includes its share of the bonds, so a formally empty shell has one too.", "Energies are from the Fermi level, and states are counted down to −12 eV, or −17 for Sc 3d and Hf 5d. A shell may have gaps between its marks, so its centre is a mean and needn't be a level. Weight in a distant band can pull a mark far out, and the centre too.", "Densities of states are of both spins, and are converged to about 5%, except beside narrow peaks and in dips. Those at the Fermi level are averaged over about 0.1 eV, so beside a steep edge they take in its tail.", "The rest of the states lies in shells that aren't named, such as most elements' outer s, or in no orbital, as between the atoms. Most metals' empty p shells aren't projected on, so their neighbours' counts and shares take in part of that weight.", "The d shell of Sc is wide enough to take in part of the neighbours' states, so its weight in the filled states and at the Fermi level can be too high.", "These states are calculated without spin–orbit coupling, which would split Hf 5d.", "The remaining notes are on the crystal's structure and ground state.", "r²SCAN puts the magnetic metals Cr, Fe and Co too low in energy beside many of their compounds, so one that has been made can seem unstable, most of all where that element is among its competing phases."], "values": {"filled_shells": {"Sc 3d": {"electrons_per_atom": 1.9, "centre_eV": -1.88, "lower_mark_eV": -3.6, "upper_mark_eV": -0.8}, "Hf 5d": {"electrons_per_atom": 3.2, "centre_eV": -2.33, "lower_mark_eV": -3.9, "upper_mark_eV": -1.0}, "Fe 3d": {"electrons_per_atom": 7.0, "centre_eV": -1.5, "lower_mark_eV": -2.8, "upper_mark_eV": -0.7}}, "states_at_the_fermi_level_per_eV_per_atom": 0.19, "mean_states_per_eV_per_atom_in_ranges_from_the_fermi_level": {"−1.5 to 0 eV": 1.63, "−0.3 to 0 eV": 0.24, "0 to 0.3 eV": 0.17, "0 to 1.5 eV": 0.73}, "shares_at_the_fermi_level_percent": {"Fe 3d": 45, "Hf 5d": 18, "Sc 3d": 3, "the rest": 35}, "states_at_the_fermi_level_per_eV_per_atom_of_its_element": {"Sc 3d": 0.059, "Hf 5d": 0.081, "Fe 3d": 0.17}}, "structure": {"cell": {"a": 4.408, "b": 6.235, "c": 13.224}, "sites": [["Sc", "2a", 0, 0, 0], ["Hf", "2d", 0.5, 0, 0.5], ["Hf", "4i", 0, 0, 0.3331], ["Hf", "4j", 0.5, 0, 0.1647], ["Fe", "4h", 0, 0.2457, 0.5], ["Fe", "8l", 0, 0.2522, 0.1683]], "relaxed_in": "r²SCAN", "starting_structure": "a calculated one from the Alexandria database"}, "ground_state": {"method": "r²SCAN", "program": "our DFT code", "energy_above_hull_meV_per_atom": 95, "magnetic_order": "none"}, "notes_on_the_results": {"notes": ["Within 1.5 eV of the Fermi level the density of states, per eV and atom and averaged over about 0.1 eV, is highest (3.39) at −1.05 eV. It stays above half of that from −1.98 to −0.78 eV, which reaches beyond those 1.5 eV. Within 1.5 eV of the Fermi level it is lowest (0.14) at +0.45 eV."]}, "run_times": {"this_property": ["Our DFT code, r²SCAN single point with density of states (12 atoms, 9×9×9 k-mesh, 16×16×16 k-mesh for the density of states): 1.7 min on 16 vCPUs (AMD EPYC)."]}}